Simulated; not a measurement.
{"formula": "Lu2V2O7", "space_group": "Fd-3m", "property": "vacancy", "of": {"defect": "Lu vacancy", "charge": 0}, "method": {"name": "r²SCAN+U (U = 1 eV on V) supercell, relaxed in a fixed cell", "program": "dft"}, "notes": ["It is in a ferromagnetic supercell of 132 atoms that repeats every 12.1 Å.", "In the compound the chemical potential of Lu is at most its element's, and wherever it is lower, the vacancy costs less by as much.", "Only the neutral defect was calculated, though in a crystal with a gap a charged one may cost less.", "The remaining notes are on the crystal's structure and ground state.", "r²SCAN+U can choose the wrong magnetic order, or give one to a crystal that really has none.", "A U can give moments to a compound with one d electron that really has none, as it does the metal SrVO₃, and VO₂, whose ions really pair."], "values": {"formation_energy_with_its_atom_put_in_its_element_eV": 8.35, "element_as": "hcp Lu (space group P6_3/mmc, ferromagnetic in r²SCAN, unlike the real metal; the moments lower that metal by about 25 meV per Lu atom)", "change_of_net_moment_muB": -3.0}, "structure": {"origin_choice": 2, "cell": {"a": 9.904}, "sites": [["Lu", "16c", 0, 0, 0], ["V", "16d", 0.5, 0.5, 0.5], ["O", "8a", 0.125, 0.125, 0.125], ["O", "48f", 0.4178, 0.125, 0.125]], "relaxed_in": "r²SCAN+U (U = 1 eV on V)", "starting_structure": "a calculated one from the Materials Project"}, "ground_state": {"method": "r²SCAN+U", "program": "dft", "energy_above_hull_meV_per_atom": 35, "magnetic_order": "ferromagnetic"}, "notes_on_the_results": {"notes": ["Relaxing moves the nearest atoms: 8 O by between 0.04 Å inwards and 0.28 Å outwards.", "The crystal's gap in r²SCAN+U is 0.55 eV, and the vacancy leaves no level deep in it, and no free electrons or holes.", "If Lu's charge in the crystal is +3, as was assumed, its vacancy leaves three holes. A U can hold them on single atoms, so relaxations were started with them on chosen atoms, and with none chosen. In the lowest, they go mainly to 3 V at 3.5 Å from the empty site. The moment within those atoms' spheres is 0.1 μB, against 0.8 in the crystal. Of the three starts, one ended in that state. The start on 2 V at 3.5 Å and 1 V at 5.0 Å ended with them on 2 V at 3.5 Å and 1 V at 5.0 Å, 0.21 eV higher. The start with none chosen ended with them partly on 4 V at 3.5 Å, 0.29 eV higher. No start put a lone hole on a single anion. Other placements may be lower.", "One Lu lies 7.8 Å away, about as far as the supercell reaches, yet its bond to one O, which is 6.0 Å from the defect, goes from 2.41 to 2.54 Å. So the distortion may be that of the defect and its copies together, and a lone one's may differ. A learned potential (PET-OMat) gave DFT its first guess, and found no other low minimum by pushing the atoms around this vacancy. Two further starting structures for DFT had a new bond between two of the vacancy's anions. Those gave no clearly lower form. Also relaxed: the same site from a starting structure with bonded anions, 0.04 eV higher (its largest move is O's 0.34 Å); the same site from a starting structure with bonded anions, 3.00 eV higher (its largest move is O's 1.30 Å, its shortest new contact is O–O at 1.43 Å and its highest filled level lies about 0.1 eV above the valence band)."]}, "run_times": {"this_property": ["The learned potential PET-OMat, relaxations of a supercell with a vacancy (131 atoms, 1 defect position): 2.1 min on 16 vCPUs (AMD EPYC).", "r²SCAN+U relaxation in a fixed cell, 10 runs (8 k-points, spin-polarised): from 15 min (131 atoms, 22 steps) to 59 min (131 atoms, 55 steps) on 16 vCPUs (AMD EPYC), summing to 4.6 h.", "r²SCAN+U single point, 2 runs (22 atoms, spin-polarised): 22 s (48 k-points) and 54 s (162 k-points) on 4 vCPUs (AMD EPYC).", "r²SCAN+U single point, 4 runs (131 atoms, 3×3×3 k-mesh, spin-polarised): 8.8 to 12 min each on 16 vCPUs (AMD EPYC), summing to 42 min.", "Together these used 85 vCPU-hours.", "Its runs, timed or not, include those on the perfect crystal, but not any shared ones behind its element's energy."]}}